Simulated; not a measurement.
{"formula": "Zr2Ni3Sn2", "space_group": "R3m", "property": "plasma frequency and Fermi velocity", "method": {"name": "r²SCAN", "program": "The DFT code and BoltzTraP2 26.3.1", "known_error": "In our tests on 28 metals, its plasma frequencies missed the measured ones by 13% in the median and were mostly too high, most of all in the magnets Fe and FeSn, at 1.7 and 2.6 times the measured."}, "notes": ["BoltzTraP2 interpolated the bands from 169 irreducible k-points. The sums over the Fermi surface are at 300 K, without spin–orbit coupling. The plasma frequency is Drude's, unscreened. All electrons are taken to have one mean free path λ, which isn't calculated. Correlations that make electrons heavier are left out."], "structure": {"cell": {"a": 4.373, "c": 21.562}, "sites": [["Zr", "3a", 0, 0, 0], ["Zr", "3a", 0, 0, 0.4936], ["Ni", "3a", 0, 0, 0.1211], ["Ni", "3a", 0, 0, 0.6218], ["Ni", "3a", 0, 0, 0.8779], ["Sn", "3a", 0, 0, 0.248], ["Sn", "3a", 0, 0, 0.746]], "relaxed_in": "r²SCAN", "starting_structure": "a calculated one from the Open Quantum Materials Database"}, "values": {"plasma_frequency_eV": 2.17, "rms_fermi_velocity_1e5_m_per_s": 2.71, "resistivity_times_mean_free_path_1e-16_ohm_m2": 29.0, "lowest_plasma_frequency_eV": 2.16, "highest_plasma_frequency_eV": 2.21, "resistivity_times_mean_free_path_along_best_axis_1e-16_ohm_m2": 27.8, "resistivity_times_mean_free_path_along_worst_axis_1e-16_ohm_m2": 29.7}, "ground_state": {"method": "r²SCAN", "program": "dft", "energy_above_hull_meV_per_atom": 82, "magnetic_order": "none"}, "notes_on_the_results": {"notes": ["The plasma frequency is 2.16 eV in the ab plane and 2.21 along c, with a root mean square of 2.17. On their own k-mesh, these sums have 0.42 states per eV and atom at the Fermi level.", "The resistivity times λ is 29.7 × 10⁻¹⁶ Ω m² in the ab plane and 27.8 along c, with a harmonic mean of 29.0."]}, "run_times": {"this_property": ["r²SCAN single point with band energies, 2 runs (7 atoms, 392 k-points): 19 s (bands at 88 k-points) and 31 s (bands at 169 k-points) on 4 vCPUs (AMD EPYC).", "r²SCAN single point with band energies (7 atoms, 392 k-points, bands at 320 k-points): 19 s on 16 vCPUs (AMD EPYC).", "BoltzTraP2, band interpolation and Boltzmann transport, 2 runs (7 atoms, 3 bands): 3 s (88 irreducible k-points) and 3 s (169 irreducible k-points) on 4 vCPUs (Intel Xeon).", "Together these used 8.8 vCPU-minutes."]}}